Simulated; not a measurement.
{"formula": "In3GaN4", "space_group": "Cm", "property": "elastic stiffness", "method": {"name": "r²SCAN, from the stresses under strains of about 1% with the atoms relaxed, at 0 K", "program": "dft", "known_error": "In our tests of r²SCAN on semiconductors and insulators without moments, the bulk modulus was typically 6% from the measured one (167 crystals), and the shear modulus 4%, mostly too high (57)."}, "notes": ["The constants are the independent ones, in Voigt's notation, with x along a and y in the plane of a and b.", "The first three moduli are a polycrystal's, as Hill's means of Reuss's and Voigt's bounds, and they give the sound speeds and the Debye temperature. The hydrostatic bulk modulus is a single crystal's, in the limit of zero pressure. The minimum conductivity is Cahill's estimate of what vibrations alone would carry in the same solid fully disordered, at high temperature, and isn't the crystal's.", "An elastically stable crystal can still have unstable vibrations."], "caution": "The crystal's structure or ground state is in some doubt; see the notes after the results.", "structure": {"cell": {"a": 12.681, "b": 3.449, "c": 5.992, "beta": 117.93}, "sites": [["In", "2a", 0, 0, 0], ["In", "2a", 0.2441, 0, 0.9068], ["In", "2a", 0.4888, 0, 0.4893], ["Ga", "2a", 0.7457, 0, 0.4176], ["N", "2a", 0.1947, 0, 0.2137], ["N", "2a", 0.4337, 0, 0.0975], ["N", "2a", 0.6827, 0, 0.6624], ["N", "2a", 0.9213, 0, 0.5933]], "relaxed_in": "r²SCAN", "starting_structure": "an ordered model of a disordered alloy, made by putting other elements into a structure from the Materials Project or the Crystallography Open Database and relaxing it with the learned potential PET-OMat"}, "values": {"bulk_modulus_GPa": 150, "shear_modulus_GPa": 65.1, "young_modulus_GPa": 171, "poisson_ratio": 0.31, "elastically_stable": true, "elastic_constants_GPa": {"C11": 246, "C12": 96.8, "C13": 110, "C22": 239, "C23": 107, "C33": 235, "C44": 62.5, "C55": 72.3, "C66": 58.5, "C15": 14.7, "C25": -7.6, "C35": -5.4, "C46": -3.3}, "density_g_per_cm3": 6.74, "hydrostatic_bulk_modulus_GPa": 150, "bulk_modulus_bounds_GPa": [150, 150], "shear_modulus_bounds_GPa": [64.5, 65.8], "universal_anisotropy_index": 0.1, "bulk_over_shear_modulus": 2.3, "young_moduli_along_x_y_z_GPa": [178, 178, 165], "linear_compressibilities_along_x_y_z_per_TPa": [2.18, 2.33, 2.17], "longitudinal_sound_speed_km_per_s": 5.92, "transverse_sound_speed_km_per_s": 3.11, "mean_sound_speed_km_per_s": 3.48, "debye_temperature_K": 425, "minimum_lattice_thermal_conductivity_W_per_m_K": 1.1}, "ground_state": {"method": "r²SCAN", "program": "dft", "energy_above_hull_meV_per_atom": 47, "magnetic_order": "none"}, "notes_on_the_results": {"notes": ["The remaining notes are on the crystal's structure and ground state.", "Another structure of this formula, one from the Materials Project in space group P6_3mc, lies 26 meV per atom below the crystal.", "In r²SCAN, a gap as narrow as this crystal's is often half the real one, or less."]}, "run_times": {"this_property": ["r²SCAN relaxation in a fixed cell for the elastic constants, 8 runs (8 atoms, 4,800 k-points): from 3.9 min (4 steps) to 8.1 min (5 steps) on 16 vCPUs (AMD EPYC), summing to 47 min."]}}